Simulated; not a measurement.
{"formula": "Rb3CePm2S6", "space_group": "C2/m", "property": "magnetic ground state among collinear orders", "method": {"name": "r²SCAN+rVV10", "program": "our DFT code", "known_error": "On compounds of Ce, Yb and the actinides in our tests, it told rightly whether a magnet has a net moment or is an antiferromagnet in 29 of 41, and gave moments to 30 of 43 that have no magnetic order. Its competing phases and elements may have used any of our builds. Put on one zero, their energies agreed within 0.13 meV per atom in nine of ten, but about one magnetic run in fifty ended in another state."}, "notes": ["The moments are spins alone, and a site's is that within a sphere whose radius is about 0.4 of its atom's shortest bond.", "Pm is calculated as trivalent, with its 4f electrons held in the core, so their moment and levels are left out. Its PAW file is pslibrary's, regenerated with an added f projector that was set by agreement with VASP.", "r²SCAN leaves the 4f electron of trivalent Ce at the Fermi level, which can make an insulator a metal. A partly filled 4f shell has several states in r²SCAN, and a calculation can end in one that is up to 0.1 eV per atom above the lowest.", "Beside the open 4f shell of trivalent Ce, Eu or Yb, the gap in r²SCAN+rVV10 usually opens at the 4f levels, and was 4 to 8 times too narrow in our tests on five oxides.", "The moment on Ce is the spin alone, without the orbital moment, which opposes the spin and is usually larger."], "caution": "Some of these results are doubtful; see the notes after them.", "structure": {"cell": {"a": 7.253, "b": 12.563, "c": 7.991, "beta": 107.61}, "sites": [["Rb", "2a", 0, 0, 0], ["Rb", "4g", 0, 0.3337, 0], ["Ce", "2d", 0, 0.5, 0.5], ["Pm", "4h", 0, 0.1666, 0.5], ["S", "4i", 0.2301, 0, 0.699], ["S", "8j", 0.2345, 0.3319, 0.699]], "relaxed_in": "r²SCAN+rVV10", "starting_structure": "a calculated one from the Alexandria database"}, "values": {"magnetic_order_without_the_4f_moments_of_Pm": "ferromagnetic", "kind_of_order_is_decided_in_this_method": false, "net_moment_without_the_4f_moments_of_Pm_μB_per_formula_unit": 1.0, "magnetisation_without_the_4f_moments_of_Pm_T": 0.034, "site_moments_without_the_4f_moments_of_Pm_μB": {"Ce": 0.99}, "list_of_orders": [{"order": "parallel spins", "energy_meV_per_magnetic_atom": 0}, {"order": "spins opposed in none of the Ce–Ce pairs at 7.25 Å and all at 7.99 Å", "energy_meV_per_magnetic_atom": 0.0}, {"order": "spins opposed in 2/3 of the Ce–Ce pairs at 7.25 Å and all at 7.99 Å", "energy_meV_per_magnetic_atom": 0.3}, {"order": "spins opposed in 2/3 of the Ce–Ce pairs at 7.25 Å and none at 7.99 Å", "energy_meV_per_magnetic_atom": 0.3}]}, "ground_state": {"method": "r²SCAN+rVV10", "program": "our DFT code", "energy_above_hull_meV_per_atom": 0}, "notes_on_the_results": {"notes": ["By their coarse meshes of k-points, the list's energies can be several meV off.", "The magnetic order is undecided, since the lowest states are too close to rank with confidence. One of them has opposed spins and no net moment, and the values are for another. The spins lie 7.3 Å or more apart and hardly couple, so they would be paramagnetic at all but the lowest temperatures.", "This is the lowest state found from seven collinear starts. The list's distances and energies, per Ce, are from rougher runs with fewer k-points, on the structure relaxed from parallel spins. With the full k-points, and relaxed only where that promised a gain, the best other state lies within 0.1 meV per Ce of it. The list leaves out the state without moments, which lies at +648."]}}